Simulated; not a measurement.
{"formula": "Pt2CuIn", "space_group": "P4/mmm", "property": "phonon-limited electrical resistivity", "method": {"name": "Harmonic phonons and their coupling to the electrons by linear response in r²SCAN, without spin–orbit coupling, and then the Boltzmann equation, whose result our own script scales to the converged plasma energy", "program": "dft", "known_error": "In our tests it gave 0.35 to 1.6 times the measured resistivities of 37 compounds, and typically 0.85 times."}, "notes": ["The mesh of phonons stands for a supercell 11 Å wide. The electrons' smearing of 0.4 eV, with which the phonons were calculated, can hide a weak charge-density wave. For the sums over the Fermi surface, the phonons and their coupling were interpolated onto a much denser mesh.", "The resistivity that is given without an axis is the inverse of the conductivity's mean over directions, the mean free path is a mean too, and the plasma energy a root mean square.", "Spin–orbit coupling is left out, which may matter with Pt.", "In our tests on 20 superconductors, λ in r²SCAN was typically 1.5 times the value inferred from experiment.", "The remaining notes are on the crystal's structure and ground state.", "A real form can lie above another if it is made at high pressure or temperature. DFT can also misrank two forms, as r²SCAN puts rutile above anatase, and hcp Co above bcc."], "caution": "Some of these results are doubtful; see the notes after them.", "values": {"resistivity_300K_microohm_cm": 7.2, "resistivity_by_axis_300K_microohm_cm": {"a": 9.0, "c": 5.2}, "resistivity_rise_300K_percent_per_K": 0.35, "resistivity_77K_microohm_cm": 1.4, "resistivity_of_8nm_wire_along_best_of_three_axes_300K_microohm_cm": 17, "current_weighted_mean_free_path_300K_nm": 22, "drude_lifetime_300K_fs": 25, "electronic_thermal_conductivity_by_wiedemann_franz_300K_W_per_m_K": 100, "plasma_energy_eV": 5.2, "plasma_energy_by_axis_eV": {"a": 4.6, "c": 6.2}, "root_mean_square_fermi_speed_1e6_m_per_s": 0.79, "states_of_both_spins_at_fermi_level_per_eV_per_atom": 0.25, "electron_phonon_coupling_lambda": 0.16, "transport_electron_phonon_coupling": 0.17, "phonon_energy_below_which_half_of_the_transport_coupling_lies_meV": 11, "phonon_energy_below_which_half_of_the_resistivity_at_77K_lies_meV": 10}, "structure": {"cell": {"a": 4.042, "c": 3.774}, "sites": [["Pt", "2e", 0, 0.5, 0.5], ["Cu", "1a", 0, 0, 0], ["In", "1c", 0.5, 0.5, 0]], "relaxed_in": "r²SCAN", "starting_structure": "a calculated one from the Materials Project"}, "ground_state": {"method": "r²SCAN", "program": "dft", "energy_above_hull_meV_per_atom": 9, "magnetic_order": "none"}, "notes_on_the_results": {"notes": ["In μΩ cm, the resistivity is 1207 times the transport coupling, λ_tr, over the square of the plasma energy in eV, times 0.98 for how fully 300 K excites the phonons, and times 0.96 for the rest: the current favours the states that scatter least, and the bands change within kT of the Fermi level. The rise with temperature and the value at 77 K are by Ziman's formula, which at 77 K lay 10 to 80% above the full Boltzmann equation in our tests.", "The wire is a square one along c, the best of three directions at right angles, whose walls scatter every electron diffusely. Wires in other directions may differ: in our two tests on cubic metals, they gave up to 7% more in NiAl, and about twice as much in ReO₃.", "The mean free path isn't scaled to the converged plasma energy, and its convergence with the mesh for the Fermi surface wasn't checked. With an eighth of the points on the mesh for the Fermi surface, the resistivity comes out 1% lower, and changes by up to 2% along single directions, and the wire's differs by under 1%. The full mesh's density of states is within 3% of the converged one. The phonons' own mesh wasn't refined. The phonons were calculated directly at none of the wavevectors that would double the primitive cell, so an instability there could be missed.", "The remaining notes are on the crystal's structure and ground state.", "The crystal lies 9 meV per atom above another structure of this formula, one from OQMD in space group I4/mmm."]}, "run_times": {"this_property": ["r²SCAN single point (4 atoms, 128 k-points): 6 s on 4 vCPUs (AMD EPYC).", "r²SCAN relaxation (4 atoms, 588 k-points, 5 steps): 10 s on 4 vCPUs (AMD EPYC).", "r²SCAN relaxation (4 atoms, 3,528 k-points, 4 steps): 12 s on 16 vCPUs (AMD EPYC).", "r²SCAN DFPT electron–phonon coupling with its ground state, Boltzmann resistivity and Eliashberg equations (4 atoms, 9×9×9 k-mesh, 3×3×3 q-mesh, 22×22×22 fine k- and q-mesh): 2.9 min on 60 vCPUs (Intel Xeon).", "Together these used 3.0 vCPU-hours."]}}